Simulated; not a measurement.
{"material": "amorphous SiO₂/largely crystalline HfO₂ with an oxide layer of 75% Y and 25% P", "family": "dipole layers between amorphous silica and largely crystalline hafnia", "design": {"dopant": "P", "codopant": "Y", "share": 75}, "added_cations_1e14_per_cm2": {"P": 1.81, "Y": 5.44}, "method": "Learned potentials made this structure. NEP89 quenched the two films, and PET-MAD relaxed them, and then, with every mass set to 25 u, melted the middle of the stack at 5000 K, held it at 3200 K for 4.5 ps, cooled it to 1400 K in 9 ps and then to 100 K, and relaxed it. r²SCAN at 500 eV (PAW, Γ point, dipole correction) then relaxed it for up to 12 steps, towards 0.12 eV/Å. Atoms tagged 0 stayed where the potentials put them, and those tagged 2 moved as one body. The undoped stacks' and crystalline oxides' values were calculated beforehand in the DFT code, with the same PAW files. A threshold shift is the vacuum step of a blank, which is the same stack with a layer of HfO₂, less this stack's. In trials with P alone, no chain of bonds joined the silica to the hafnia in 3 of 16 cells. The shift of such a cell is that of two separate faces with the oxide between them, and not of a bonded gate stack.", "check_against_measurements": "This method missed its check: for six elements, differences between mean shifts were 0.32 V off, where 0.25 was allowed and predicting no change gives 0.44. That supports a large change's direction, and not its size. The other quantities are unchecked. No measured shift was compared for P. Measured with Y alone, in other stacks: −0.14 V for 0.1 nm of its oxide, and −0.22 V for 0.7 nm (Zheng et al., IEEE Transactions on Electron Devices, 2022).", "limits": "There is no silicon channel, gate metal or fixed charge, and the layer was put at the interface by hand. The potentials have no explicit long-range electrostatics. PET-MAD's energies favour large dipoles more than r²SCAN's do, so it probably exaggerates differences between layers. The slab's free faces can set its gap. The melt's height is fixed by an assumed volume for each oxide, which the added thickness mostly repeats.", "note": "This is one small glass. Its step scatters from glass to glass by 0.6 to 1.2 V, depending on the layer, so only the mean of many is a prediction. A state's shares are as the DFT code divides it among the atoms, and another division would give other shares.", "zero_of_the_shifts": "The blank only adds HfO₂ to HfO₂, which should shift nothing, yet its vacuum step lies 0.26 ± 0.05 V from that of the stack with no layer, for an unknown cause. So the zero of these shifts is unsure by about that much, and those from the blank were mostly more negative than the measured ones.", "threshold_shift_of_all_cells_V": {"mean": -0.339, "standard_error": 0.076, "cells": 128, "mean_from_the_stack_with_no_layer": -0.074}, "r2SCAN": {"vacuum_step_hafnia_less_silica_eV": -1.409, "slab_gap_eV": 4.13, "highest_filled_state_shares": {"O": 0.94, "Si": 0.0, "Hf": 0.02, "P": 0.0, "Y": 0.03}, "lowest_empty_state_shares": {"O": 0.39, "Si": 0.0, "Hf": 0.6, "P": 0.0, "Y": 0.0}, "threshold_shift_V": -0.209, "largest_force_left_eV_per_angstrom": 0.1, "dopants": {"P": {"effective_coordination_number": 3.91, "oxygen_bond_angstrom": 1.542, "share_of_its_oxygens_on_Si": 0.25, "share_of_its_oxygens_on_Hf": 0.25}, "Y": {"effective_coordination_number": 5.13, "oxygen_bond_angstrom": 2.255, "share_of_its_oxygens_on_Si": 0.37, "share_of_its_oxygens_on_Hf": 0.52}}, "Si_O_Si_bridges": 41, "oxygens_on_one_Si": 14, "O_O_bonds": 0}, "structure_from_the_learned_potentials": {"cell_angstrom": [10.5, 10.5, 30.0], "elements": "O O O O O O Si Si O Si Si O Si Si O O O Si O O O O O Si O Si O O O O O O Si O O Si Si Si O Si O O O O Si O O O Si O O Si Si Si O Si O O O Si O Si O O O Si O O O Si O O O Hf O Hf O O Hf O O O O O Hf Hf O O O O O O Hf O Hf O O O O Hf O O O O O O Hf Hf Hf Hf O O Hf O O O Hf Hf O O O Hf O O O Hf Hf Hf O Hf O O O Hf Hf O O Hf O O O O O Hf O O P Y O Y P O O O O O O O Y Y Y Y O O O O", "tags": "0100101101011100000011111000011001011101100101010000111000100011111111112112211222121222121121121111222111121211222221222121222221211211121121111111111111111111111111", "positions_angstrom": [[6.141, 8.973, 7.611], [1.359, 5.799, 11.911], [9.391, 1.949, 9.371], [10.166, 5.298, 6.565], [0.963, 7.787, 10.208], [6.963, 2.756, 8.724], [8.314, 3.22, 9.572], [1.031, 8.58, 14.284], [1.742, 6.793, 5.793], [4.68, 8.66, 10.651], [8.683, 5.002, 7.171], [8.605, 0.079, 11.394], [7.916, 6.705, 12.112], [3.818, 9.699, 13.482], [5.403, 3.307, 6.766], [3.148, 7.397, 7.97], [1.824, 9.548, 8.294], [3.17, 6.574, 6.565], [3.683, 3.306, 8.744], [4.172, 9.455, 9.36], [8.079, 0.289, 14.795], [0.747, 3.648, 13.241], [9.372, 6.72, 11.388], [3.829, 3.278, 10.387], [4.505, 7.07, 10.489], [0.199, 6.823, 6.316], [8.494, 9.266, 6.887], [4.538, 7.1, 5.837], [6.724, 8.22, 5.316], [4.496, 1.868, 10.917], [2.404, 3.516, 11.132], [7.877, 6.436, 6.95], [0.592, 8.653, 8.881], [4.817, 4.457, 10.924], [10.077, 9.801, 9.365], [9.032, 0.416, 9.807], [0.442, 7.088, 11.578], [7.252, 9.681, 11.782], [7.638, 0.006, 9.125], [9.127, 7.236, 17.338], [5.027, 9.117, 14.307], [3.407, 5.007, 6.817], [8.854, 4.558, 8.745], [3.21, 4.488, 13.506], [5.357, 8.448, 6.254], [7.904, 5.798, 13.431], [4.016, 9.436, 6.596], [7.654, 8.337, 12.649], [8.147, 7.855, 6.105], [7.968, 3.675, 6.486], [6.979, 1.038, 6.778], [7.304, 10.127, 7.599], [5.072, 1.501, 12.381], [5.449, 5.776, 10.244], [6.394, 0.468, 12.402], [4.506, 4.257, 7.732], [0.11, 7.644, 7.717], [5.345, 5.358, 8.646], [5.104, 2.944, 19.0], [3.329, 9.028, 8.045], [9.567, 7.525, 5.337], [6.842, 2.643, 7.114], [8.067, 3.283, 11.151], [10.456, 9.609, 14.946], [3.864, 9.164, 11.941], [9.668, 0.471, 15.248], [5.684, 2.739, 13.199], [2.379, 9.432, 14.114], [6.864, 6.193, 10.95], [2.038, 4.428, 12.453], [0.518, 8.114, 12.83], [3.928, 0.858, 13.34], [10.334, 3.655, 24.682], [5.268, 6.702, 20.613], [8.133, 7.509, 18.595], [10.332, 10.345, 23.157], [5.083, 9.227, 22.87], [5.078, 0.237, 18.989], [6.86, 3.91, 19.232], [5.082, 6.505, 22.67], [5.083, 3.976, 22.86], [6.831, 3.656, 24.68], [5.502, 1.863, 16.086], [8.582, 9.23, 22.864], [5.004, 1.552, 20.546], [6.833, 5.094, 23.15], [10.335, 6.461, 24.622], [10.33, 1.212, 24.634], [4.82, 8.254, 19.47], [1.582, 9.226, 22.865], [8.648, 10.22, 19.286], [3.363, 5.665, 20.892], [1.582, 7.753, 24.254], [3.348, 0.109, 20.974], [7.322, 1.497, 16.537], [8.584, 3.98, 22.868], [10.407, 8.297, 17.63], [10.138, 7.765, 20.509], [8.64, 4.86, 19.244], [6.717, 9.351, 19.246], [5.09, 1.254, 22.673], [8.583, 6.508, 22.668], [3.33, 8.901, 24.684], [1.585, 2.962, 18.757], [10.412, 0.128, 21.089], [1.907, 8.31, 19.748], [0.028, 9.43, 19.458], [1.583, 2.506, 24.259], [8.583, 6.445, 20.484], [5.082, 7.754, 24.257], [2.025, 2.42, 15.132], [10.394, 5.339, 21.061], [10.335, 5.092, 23.151], [3.333, 6.459, 24.626], [1.587, 6.503, 22.668], [10.331, 8.903, 24.681], [3.333, 10.34, 23.156], [1.65, 7.331, 17.201], [6.832, 6.462, 24.625], [6.833, 8.904, 24.683], [8.584, 1.26, 22.673], [3.352, 9.628, 19.063], [1.585, 3.973, 22.864], [6.924, 2.573, 20.758], [3.334, 3.653, 24.681], [3.334, 5.091, 23.151], [8.582, 7.758, 24.252], [5.084, 2.508, 24.255], [3.335, 1.211, 24.625], [8.529, 1.319, 20.565], [1.579, 1.253, 22.676], [6.733, 5.262, 20.962], [8.393, 7.399, 15.915], [6.833, 10.346, 23.158], [1.515, 1.684, 20.446], [1.839, 5.871, 18.618], [6.806, 4.857, 16.998], [8.583, 2.507, 24.259], [5.567, 7.039, 16.583], [6.726, 0.043, 20.971], [6.837, 1.213, 24.633], [3.26, 2.684, 20.764], [1.541, 0.252, 18.988], [1.427, 6.534, 20.56], [4.274, 4.811, 16.678], [10.261, 1.665, 14.186], [5.484, 5.653, 17.142], [10.098, 3.499, 18.127], [6.252, 9.041, 10.715], [7.869, 2.28, 13.077], [0.698, 2.896, 14.612], [10.088, 2.482, 20.199], [7.88, 3.019, 15.118], [1.257, 7.314, 15.267], [6.967, 7.808, 20.727], [9.616, 1.127, 16.696], [6.928, 9.977, 17.239], [5.339, 5.631, 18.754], [4.174, 3.106, 14.933], [3.312, 4.146, 19.033], [6.717, 8.757, 15.475], [8.518, 5.099, 15.365], [2.936, 8.731, 17.302], [9.872, 5.797, 17.173], [10.472, 3.779, 15.629], [7.942, 2.445, 18.289]]}, "structure_after_r2SCAN": {"cell_angstrom": [10.5, 10.5, 30.0], "elements": "O O O O O O Si Si O Si Si O Si Si O O O Si O O O O O Si O Si O O O O O O Si O O Si Si Si O Si O O O O Si O O O Si O O Si Si Si O Si O O O Si O Si O O O Si O O O Si O O O Hf O Hf O O Hf O O O O O Hf Hf O O O O O O Hf O Hf O O O O Hf O O O O O O Hf Hf Hf Hf O O Hf O O O Hf Hf O O O Hf O O O Hf Hf Hf O Hf O O O Hf Hf O O Hf O O O O O Hf O O P Y O Y P O O O O O O O Y Y Y Y O O O O", "tags": "0100101101011100000011111000011001011101100101010000111000100011111111112112211222121222121121121111222111121211222221222121222221211211121121111111111111111111111111", "positions_angstrom": [[6.141, 8.973, 7.611], [1.282, 5.83, 11.899], [9.391, 1.949, 9.371], [10.166, 5.298, 6.565], [1.001, 7.762, 10.16], [6.963, 2.756, 8.724], [8.318, 3.221, 9.562], [0.969, 8.647, 14.135], [1.742, 6.793, 5.793], [4.657, 8.652, 10.646], [8.683, 5.002, 7.171], [8.592, 0.084, 11.384], [7.895, 6.74, 12.037], [3.758, 9.757, 13.419], [5.403, 3.307, 6.766], [3.148, 7.397, 7.97], [1.824, 9.548, 8.294], [3.17, 6.574, 6.565], [3.683, 3.306, 8.744], [4.172, 9.455, 9.36], [8.059, 0.376, 14.658], [0.713, 3.673, 13.173], [9.328, 6.79, 11.276], [3.804, 3.296, 10.378], [4.457, 7.063, 10.496], [0.199, 6.823, 6.316], [8.494, 9.266, 6.887], [4.538, 7.1, 5.837], [6.724, 8.22, 5.316], [4.465, 1.88, 10.879], [2.37, 3.554, 11.094], [7.877, 6.436, 6.95], [0.592, 8.653, 8.881], [4.796, 4.466, 10.922], [10.077, 9.801, 9.365], [9.035, 0.418, 9.804], [0.398, 7.116, 11.51], [7.227, 9.696, 11.746], [7.638, 0.006, 9.125], [9.102, 7.356, 17.149], [4.962, 9.169, 14.238], [3.407, 5.007, 6.817], [8.854, 4.558, 8.745], [3.17, 4.558, 13.451], [5.357, 8.448, 6.254], [7.912, 5.8, 13.324], [4.016, 9.436, 6.596], [7.622, 8.354, 12.632], [8.147, 7.855, 6.105], [7.968, 3.675, 6.486], [6.979, 1.038, 6.778], [7.304, 10.127, 7.599], [5.053, 1.524, 12.337], [5.415, 5.784, 10.236], [6.362, 0.484, 12.339], [4.506, 4.257, 7.732], [0.11, 7.644, 7.717], [5.345, 5.358, 8.646], [5.065, 3.108, 18.804], [3.329, 9.028, 8.045], [9.567, 7.525, 5.337], [6.842, 2.643, 7.114], [8.076, 3.314, 11.133], [10.383, 9.632, 14.832], [3.813, 9.192, 11.896], [9.643, 0.513, 15.147], [5.671, 2.762, 13.143], [2.304, 9.521, 14.022], [6.834, 6.223, 10.901], [1.995, 4.469, 12.407], [0.446, 8.224, 12.681], [3.895, 0.906, 13.285], [10.278, 3.856, 24.463], [5.21, 6.881, 20.399], [8.09, 7.629, 18.383], [10.276, 10.546, 22.938], [5.027, 9.428, 22.65], [5.03, 0.395, 18.777], [6.808, 4.07, 19.071], [5.026, 6.706, 22.451], [5.027, 4.176, 22.641], [6.774, 3.857, 24.46], [5.506, 1.982, 16.011], [8.526, 9.431, 22.645], [4.956, 1.718, 20.335], [6.776, 5.295, 22.931], [10.279, 6.662, 24.403], [10.274, 1.413, 24.414], [4.76, 8.413, 19.244], [1.525, 9.426, 22.646], [8.592, 10.364, 19.097], [3.317, 5.847, 20.691], [1.526, 7.954, 24.035], [3.286, 0.3, 20.744], [7.311, 1.575, 16.445], [8.527, 4.181, 22.649], [10.376, 8.418, 17.427], [10.084, 7.937, 20.259], [8.578, 5.018, 19.045], [6.66, 9.508, 19.062], [5.034, 1.455, 22.454], [8.526, 6.708, 22.448], [3.273, 9.102, 24.465], [1.564, 3.109, 18.564], [10.374, 0.298, 20.861], [1.88, 8.529, 19.646], [-0.012, 9.611, 19.224], [1.526, 2.707, 24.039], [8.536, 6.62, 20.269], [5.026, 7.955, 24.038], [2.019, 2.445, 15.036], [10.337, 5.529, 20.845], [10.278, 5.293, 22.932], [3.277, 6.66, 24.407], [1.531, 6.703, 22.449], [10.275, 9.103, 24.462], [3.276, 10.54, 22.937], [1.584, 7.397, 16.972], [6.776, 6.663, 24.406], [6.777, 9.104, 24.463], [8.527, 1.461, 22.454], [3.291, 9.79, 18.827], [1.528, 4.174, 22.645], [6.869, 2.757, 20.596], [3.278, 3.854, 24.462], [3.277, 5.292, 22.932], [8.526, 7.958, 24.033], [5.028, 2.709, 24.036], [3.279, 1.412, 24.406], [8.479, 1.504, 20.325], [1.522, 1.454, 22.456], [6.673, 5.444, 20.752], [8.372, 7.463, 15.721], [6.777, 10.546, 22.938], [1.49, 1.833, 20.241], [1.783, 6.022, 18.448], [6.742, 4.94, 16.798], [8.527, 2.708, 24.04], [5.531, 7.132, 16.354], [6.672, 0.233, 20.759], [6.781, 1.414, 24.414], [3.22, 2.864, 20.575], [1.501, 0.422, 18.748], [1.376, 6.735, 20.36], [4.206, 4.94, 16.52], [10.261, 1.695, 14.101], [5.441, 5.766, 16.947], [10.088, 3.683, 18.007], [6.234, 9.02, 10.699], [7.858, 2.298, 13.03], [0.688, 2.922, 14.54], [10.066, 2.658, 20.04], [7.901, 3.072, 15.041], [1.203, 7.331, 15.046], [6.91, 7.982, 20.518], [9.597, 1.129, 16.607], [6.894, 10.058, 17.056], [5.308, 5.792, 18.552], [4.149, 3.174, 14.856], [3.266, 4.314, 18.86], [6.712, 8.832, 15.298], [8.528, 5.155, 15.24], [2.822, 8.828, 17.116], [9.882, 5.929, 17.009], [10.472, 3.813, 15.555], [7.929, 2.546, 18.194]]}, "run_times": ["melt and quench of 2 cells with the learned potential PET-MAD, 64 runs (166 atoms): 2,109 to 5,119 s each on 4 vCPUs (AMD EPYC, Intel Xeon).", "r²SCAN relaxation, 128 runs (166 atoms): 110 to 1,414 s each on 16 vCPUs (AMD EPYC, Intel Xeon).", "HSE06 single point, 4 runs (166 atoms): 738 to 1,141 s each on 16 vCPUs (Intel Xeon)."]}